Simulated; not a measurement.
{"formula": "Y2InP", "space_group": "R-3m", "property": "relaxed structure and formation energy", "method": {"name": "r²SCAN+rVV10", "program": "dft"}, "notes": ["A learned potential took the relaxation's first steps, and DFT finished it. No distortion of lower symmetry was looked for, except any that an order of spins or orbitals brings, so the crystal may be unstable against one.", "The hull is built from a list of measured and predicted phases of these elements, in the same method. Most of those were relaxed by a learned potential and then loosely by DFT, which in a few left the potential's cell as it was.", "In our tests the cohesive energies of 22 transition metals missed by 0.4 eV per atom on average, and a compound carries its elements' errors in proportion.", "The states at the Fermi level are averaged over about 0.1 eV.", "Our list of phases has no other structure of this formula, so none was compared."], "values": {"formation_energy_eV_per_atom": -1.18, "energy_above_hull_meV_per_atom": 76, "cohesive_energy_eV_per_atom": 4.9, "band_gap_eV": 0.0, "states_at_fermi_level_per_eV_per_atom": 0.43, "unenhanced_sommerfeld_coefficient_mJ_per_K2_per_mol_of_atoms": 1.0, "density_g_per_cm3": 5.17, "volume_Å3_per_atom": 26.0, "magnetic_order": "none", "dimensions_of_bonding": 3, "is_polar": false, "nearest_neighbours_Å": {"Y–P": 2.77, "Y–In": 3.24}, "neighbours": {"Y": "3 P at 2.77 Å and 3 In at 3.24 Å", "In": "6 Y at 3.24 Å", "P": "6 Y at 2.77 Å [PY₆ octahedron]"}, "shortest_distances_of_other_pairs_Å": {"Y–Y": 3.9, "In–In": 3.9}, "lowest_mixture_of_other_formulas": [{"formula": "YIn", "space_group": "P4/mmm", "share_of_atoms": 0.5, "formation_energy_eV_per_atom": -0.627, "structure_is_from": "the Materials Project"}, {"formula": "YP", "space_group": "Fm-3m", "share_of_atoms": 0.5, "formation_energy_eV_per_atom": -1.885, "structure_is_from": "the Materials Project"}], "energy_above_that_mixture_meV_per_atom": 76}, "structure": {"cell": {"a": 3.904, "c": 23.641}, "sites": [["Y", "6c", 0, 0, 0.2347], ["In", "3a", 0, 0, 0], ["P", "3b", 0, 0, 0.5]], "relaxed_in": "r²SCAN+rVV10", "before_relaxation": {"source": "a calculated one from the Alexandria database", "space_group": "R-3m", "cell": {"a": 3.913, "c": 23.832}, "sites": [["Y", "6c", 0, 0, 0.2341], ["In", "3a", 0, 0, 0], ["P", "3b", 0, 0, 0.5]]}}, "notes_on_the_results": {"notes": ["Through its 3 P, Y shares edges with 3 Y, and corners with 9 Y (Y–P–Y 90 to 180°). That count leaves out In.", "The formation energy is relative to hcp Y (ferromagnetic in r²SCAN+rVV10, unlike the real metal; the moments lower that metal by about 40 meV per Y atom), fcc In and black P (measured enthalpies usually start from red P or else from white P, which lies higher).", "The YIn in the mixture lies 8 meV per atom below a measured form, which is in space group Pm-3m (COD 1539397).", "No lower state came from starting with parallel or opposed spins."], "on_the_method": {"known_error": "On compounds with a large volume per atom in our tests, it missed measured formation enthalpies by 0.06 eV per atom and volumes by 1.7% on average. Its competing phases and elements may have used any of our builds. Put on one zero, their energies agreed within 0.13 meV per atom in nine of ten, but about one magnetic run in fifty ended in another state."}}, "run_times": {"relaxation_and_ground_state": ["The learned potential PET-MAD, first guess at the structure, which DFT may not use (4 atoms): 24 s on 4 vCPUs (Intel Xeon).", "r²SCAN+rVV10 single point, 7 runs: from 5 s (4 atoms, 432 k-points, light settings) to 10 s (8 atoms, 196 k-points, spin-polarised, light settings) on 4 vCPUs (AMD EPYC), summing to 49 s.", "r²SCAN+rVV10 single point, 2 runs (8 atoms, 196 k-points, spin-polarised, light settings): 9 to 10 s each on 16 vCPUs (AMD EPYC).", "r²SCAN+rVV10 relaxation (4 atoms, 432 k-points, 6 steps): 11 s on 4 vCPUs (AMD EPYC).", "r²SCAN+rVV10 relaxation (4 atoms, 2,646 k-points, 4 steps): 14 s on 16 vCPUs (AMD EPYC).", "r²SCAN+rVV10 single point with band energies (4 atoms, 400 k-points, bands at 276 k-points): 12 s on 4 vCPUs (AMD EPYC).", "Together these used 15 vCPU-minutes."]}}